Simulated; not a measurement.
{"formula": "Cs2CeAsS3Cl2", "space_group": "Pnma", "property": "band gap and magnetic moments under pressure", "method": {"name": "r²SCAN+rVV10, from cells of slightly less and more volume with the shape and atoms relaxed, at 0 K", "program": "dft", "known_error": "In our tests of r²SCAN on nine mostly stiff crystals without moments, the gap's dE/d ln V was on average 1.0 eV from the measured one and its dE/dP 7 meV per GPa, though a soft crystal's error per GPa can be many times that, and those tests say nothing of a magnet's slopes."}, "notes": ["The remaining notes are on the crystal's structure and ground state.", "r²SCAN leaves the 4f electron of trivalent Ce at the Fermi level, which can make an insulator a metal. A partly filled 4f shell has several states in r²SCAN, and a calculation can end in one that is up to 0.1 eV per atom above the lowest.", "r²SCAN+rVV10 can choose the wrong magnetic order, or give one to a crystal that really has none."], "caution": "Some of these results are doubtful; see the notes after them.", "structure": {"cell": {"a": 17.655, "b": 6.579, "c": 9.362}, "sites": [["Cs", "4c", 0.0712, 0.25, 0.0415], ["Cs", "4c", 0.2797, 0.25, 0.3388], ["Ce", "4c", 0.4401, 0.25, 0.934], ["As", "4c", 0.1368, 0.25, 0.6282], ["S", "4c", 0.0914, 0.25, 0.4044], ["S", "8d", 0.062, 0.5049, 0.7007], ["Cl", "4c", 0.2787, 0.25, 0.9707], ["Cl", "4c", 0.3918, 0.25, 0.6411]], "relaxed_in": "r²SCAN+rVV10", "starting_structure": "a calculated one from the Materials Project"}, "values": {"gap_slope_with_pressure_meV_per_GPa": null, "gap_slope_with_log_volume_eV": null, "least_direct_gap_slope_with_log_volume_eV": null, "log_moment_slope_with_log_volume": null, "hydrostatic_bulk_modulus_GPa": null}, "ground_state": {"method": "r²SCAN+rVV10", "program": "dft", "energy_above_hull_meV_per_atom": 9, "band_gap_eV": 0.92, "magnetic_order": "ferromagnetic", "kind_of_order_is_decided_in_this_method": false}, "notes_on_the_results": {"notes": ["Under pressure the cell's shape doesn't follow smoothly, so the numbers that follow may be far off, and don't count as results. With 2% less and more volume (steps of 0.02 in ln V), and the shape and atoms relaxed, in the same magnetic order, the pressure changes by +0.50 and −0.41 GPa, which is a bulk modulus of 22.7 GPa. Each 1% of volume changes a by 0.31%, b by 0.45% and c by 0.25%. The r²SCAN+rVV10 gap changes by −6 meV when squeezed and by −120 meV when stretched. Those make no single slope. The squeezed side alone gives a dE/d ln V of 0.32 eV and the stretched side −5.98, and neither counts as a result. The least direct gap changes by −6 meV when squeezed and by −124 meV when stretched. Those make no single slope. The squeezed side alone gives a dE/d ln V of 0.28 eV and the stretched side −6.19, and neither counts as a result. The integral of the spin density's size, which is 0.12 μB per atom, changes by −0.08% when squeezed and by −1.79% when stretched. Those make no single slope, as where the spin state changes. The squeezed side alone gives a d ln m/d ln V of 0.04 and the stretched side −0.90, and neither counts as a result.", "Its elastic constants didn't settle whether the structure is mechanically stable, and these results are for it with its symmetry kept.", "The remaining notes are on the crystal's structure and ground state.", "The magnetic order is undecided, since the runs disagree on how the lowest states rank.", "The magnetic order is in doubt, since the runs that ranked the orders may have filled the orbitals differently.", "Beside the open 4f shell of trivalent Ce, the gap in r²SCAN+rVV10 usually opens at the 4f levels, and one of this size was typically a third of HSE06's in our tests."]}, "run_times": {"this_property": ["r²SCAN+rVV10 relaxation in a fixed cell, with its SCF unconverged, 4 runs (36 atoms, 40 k-points, spin-polarised): 9.3 to 15 min each on 16 vCPUs, summing to 48 min.", "r²SCAN+rVV10 relaxation in a fixed cell, 4 runs (36 atoms, 40 k-points, spin-polarised): from 17 min (3 steps) to 49 min (6 steps) on 32 vCPUs, summing to 2.3 h.", "r²SCAN+rVV10 relaxation in a fixed cell, 4 runs (36 atoms, 40 k-points, spin-polarised): from 8.8 min (8 steps) to 34 min (7 steps) on 16 vCPUs, summing to 77 min.", "r²SCAN+rVV10 single point with band energies, 3 runs (36 atoms, 40 k-points, spin-polarised): from 6.0 min (bands at 34 k-points) to 18 min (bands at 40 k-points) on 16 vCPUs, summing to 35 min.", "Together these used 118 vCPU-hours."]}}